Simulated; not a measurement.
{"formula": "K3Pm3US8", "space_group": "R-3m", "property": "magnetic ground state among collinear orders", "method": {"name": "r²SCAN+rVV10", "program": "Our DFT code, and our DFT code for spin–orbit coupling", "known_error": "On compounds of Ce, Yb and the actinides in our tests, it told rightly whether a magnet has a net moment or is an antiferromagnet in 29 of 41, and gave moments to 30 of 43 that have no magnetic order. Its competing phases and elements may have used any of our builds. Put on one zero, their energies agreed within 0.13 meV per atom in nine of ten, but about one magnetic run in fifty ended in another state."}, "notes": ["The moments are spins alone, and a site's is that within a sphere whose radius is about 0.4 of its atom's shortest bond.", "The values with spin–orbit coupling rest on a further run, with no atom moved and the spins started along c. All the others leave it out. A small change in an actinide's spin doesn't show that the coupling matters little.", "Pm is calculated as trivalent, with its 4f electrons held in the core, so their moment and levels are left out. Its PAW file is pslibrary's, regenerated with an added f projector that was set by agreement with VASP.", "A partly filled 5f shell has several states in r²SCAN, and a calculation can end in one that is up to 0.1 eV per atom above the lowest, with another gap and another ranking of the magnetic orders.", "The moments on uranium are the spins alone, without the orbital moment, which opposes the spin and is usually as large or larger. The real moments on uranium, and their order, may be quite different, or they may vanish.", "The fillings of the 5f orbitals in these states weren't compared, so some of the difference between them may not be a coupling of the spins.", "r²SCAN puts the filled 5f levels of uranium too high and the empty ones too low, so the real gap may be much wider than r²SCAN's.", "With spin–orbit coupling a gap in r²SCAN+rVV10 is usually too narrow, so it needn't be nearer the real one than the gap without."], "caution": "Some of these results are doubtful; see the notes after them.", "structure": {"cell": {"a": 8.225, "c": 22.017}, "sites": [["K", "9d", 0.5, 0, 0.5], ["Pm", "9e", 0.5, 0, 0], ["U", "3a", 0, 0, 0], ["S", "6c", 0, 0, 0.2638], ["S", "18h", 0.1612, 0.8388, 0.067]], "relaxed_in": "r²SCAN+rVV10", "starting_structure": "a calculated one from the Alexandria database"}, "values": {"magnetic_order_without_4f_moments": "antiferromagnetic", "kind_of_order_is_decided_in_this_method": true, "net_moment_without_4f_moments_μB_per_formula_unit": 0.0, "site_moments_without_4f_moments_μB": {"U": [1.91, -1.91]}, "with_spin_orbit": {"sizes_of_spin_moments_without_4f_moments_μB": {"U": 1.77}}, "without_it_on_the_same_k_points": {"sizes_of_spin_moments_without_4f_moments_μB": {"U": 1.91}}, "list_of_orders_from_another_structure_or_filling": [{"order": "the ground state's order (spins opposed in half of the U–U pairs at 8.22 Å and none at 8.74 Å)", "energy_meV_per_magnetic_atom": -21}, {"order": "spins opposed in none of the U–U pairs at 8.22 Å and all at 8.74 Å", "energy_meV_per_magnetic_atom": 0.0}, {"order": "parallel spins", "energy_meV_per_magnetic_atom": 0}, {"order": "spins opposed in all of the U–U pairs at 8.22 Å and all at 8.74 Å", "energy_meV_per_magnetic_atom": 2.1}]}, "ground_state": {"method": "r²SCAN+rVV10", "program": "Our DFT code, and our DFT code for spin–orbit coupling", "energy_above_hull_meV_per_atom": 23}, "notes_on_the_results": {"notes": ["By their coarse meshes of k-points, the list's energies can be several meV off.", "The runs in the list of orders had another structure, spin state or filling of the orbitals than the ground state, so their energies don't measure the coupling of its spins.", "Spins are opposed in 2/3 of the U–U pairs at 8.22 Å and in 1/3 at 8.74 Å. The spins form alternating (101) layers, 6.8 Å apart. With its spins parallel, the net moment is 2.00 μB per formula unit, which counts the spin outside the spheres too.", "This is the lowest state found from 12 collinear starts. The list's distances and energies, per U, are from rougher runs with fewer k-points, on one structure close to the final one. With the two compared states relaxed and with the full k-points, this state lies 24 meV per U below parallel spins. The list leaves out further states, from +2.1 up.", "Parallel spins gain 101 meV per U on leaving the crystal's symmetry, under which the electrons share a degenerate level's orbitals equally. That comes from filling some of those orbitals rather than others, together with the distortion, and mostly from the filling if the atoms hardly move. The comparison of the orders allows for it.", "Spin–orbit coupling, which the search of orders leaves out, splits an f shell's levels by itself, so the real crystal may gain nothing by distorting.", "The earlier builds can't add it with PAW files that hold 4f electrons in the core. The runs started from the ground state's moments, but not from its filling of the f orbitals, and may have ended in another. The two runs' gaps are 0.85 eV with the coupling and 0.99 eV without it, and the gap that is given adds that change to the ground state's own. The run with the coupling was started afresh, and also from the state without it. The starts ended within 0.1 meV per atom of each other, and the first is given. The spins' common axis was held where it started, and another may be lower in energy."]}}